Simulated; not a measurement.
{"formula": "LiEuPSe4", "space_group": "Ama2", "property": "relaxed structure and ground state", "method": {"name": "BEEF-vdW", "program": "VASP 6.6.1", "in_general": "The crystal is relaxed with density functional theory in VASP, a plane-wave PAW code, using BEEF-vdW, a nonlocal van der Waals functional that was trained on molecules, solids and surfaces, with spin. DFT starts from a learned potential's guess (PET-MAD or PET-OMat) where that lies near the starting structure, and from the starting structure too where the guess goes far. A few collinear magnetic orders are tried wherever a moment survives, and the relaxation keeps the starting symmetry unless such an order lowers it. All this is at 0 K, for perfectly ordered crystals, without zero-point energy, spin–orbit coupling or a Hubbard U. VASP gives the energies, forces and stresses, and our own optimiser moves the atoms and the cell, with the stress corrected for the finite cutoff."}, "notes": ["Eu's 4f electrons are in the valence. Functionals often place such levels poorly, and we haven't tested BEEF-vdW on them."], "caution": "Some of these results are doubtful; see the notes after them.", "structure": {"cell": {"a": 9.844, "b": 10.05, "c": 7.696}, "sites": [["Li", "4a", 0, 0, 0], ["Eu", "4a", 0, 0, 0.4717], ["P", "4b", 0.25, 0.2093, 0.9894], ["Se", "4b", 0.25, 0.0232, 0.1565], ["Se", "4b", 0.25, 0.3906, 0.1589], ["Se", "8c", 0.0589, 0.2082, 0.8293]], "relaxed_in": "BEEF-vdW", "starting_structure": "a calculated one from the Materials Project", "before_relaxation": {"space_group": "Ama2", "cell": {"a": 9.713, "b": 10.012, "c": 7.593}, "sites": [["Li", "4a", 0, 0, 0], ["Eu", "4a", 0, 0, 0.4746], ["P", "4b", 0.25, 0.2159, 0.9989], ["Se", "4b", 0.25, 0.0291, 0.1695], ["Se", "4b", 0.25, 0.3995, 0.1691], ["Se", "8c", 0.0569, 0.213, 0.8348]]}}, "values": {"volume_Å3_per_atom": 27.19, "density_g_per_cm3": 4.41, "formation_energy_eV_per_atom": -0.912, "band_gap_eV": 0.15, "least_direct_gap_eV": 0.15, "magnetic_order": "antiferromagnetic", "net_spin_moment_μB_per_formula_unit": 0.0, "largest_atomic_spin_moment_μB": 6.86}, "notes_on_the_results": {"notes": ["Relaxed LiEuPSe₄: space group Ama2, 14 atoms in the primitive cell, 27.19 Å³ per atom, 4.41 g/cm³", "Neighbours: Li has 4 Se (2 at 2.54 and 2 at 2.75 Å) and 1 Eu at 3.63 Å [LiSe₄, with angles of 87, 118, 120 and 128°]. Eu has 8 Se at 3.06 to 3.51 Å and 1 Li at 3.63 Å. P has 4 Se (1 at 2.24, 2 at 2.25 and 1 at 2.27 Å). Se1 has 1 P at 2.27 Å, 2 Li at 2.75 Å and 2 Eu at 3.46 Å. Se2 has 1 P at 2.24 Å and 2 Eu at 3.06 Å. Se3 has 1 P at 2.25 Å, 1 Li at 2.54 Å and 2 Eu at 3.18 and 3.51 Å. The shortest Eu–P distance is 3.82 Å.", "Formation energy: −0.912 eV per atom, from bcc Li (space group Im-3m), distorted bcc Eu (space group Cmme, antiferromagnetic in BEEF-vdW), black P (space group Cmce; measured enthalpies usually start from red P or else from white P, which lies higher) and trigonal Se (space group P3_121).", "Magnetism: undecided, since the lowest states are too close to rank with confidence. One has a net moment of 7.0 μB per formula unit, and the results here are for another, which is antiferromagnetic, with no net moment. Spins are opposed in all of the Eu–Eu pairs at 4.92 Å and in none at 6.33 Å. The spins form alternating (100) layers, 4.9 Å apart. The pairs that Se bridges at over 140° are Eu–Se–Eu at 6.33 Å (142°), all parallel. The moments within atomic spheres, whose radii are about 0.4 of each atom's shortest bond and so grow with it, are Eu ±6.86 μB.", "This is the lowest state found from nine collinear starts. On the structure relaxed from parallel spins, rougher runs with fewer k-points give the states these energies in meV per Eu, by the share of Eu–Eu pairs that are opposed: half at 4.92 Å and all at 6.33 Å, −1.8; none at 4.92 Å and half at 6.33 Å, −1.7; half at 4.92 Å and half at 6.33 Å, −1.7; none at 4.92 Å and all at 6.33 Å, −1.3; this order (all at 4.92 Å and none at 6.33 Å), −0.5; parallel, 0. With the full k-points, and relaxed only where that promised a gain, this state lies 0.5 meV per Eu below parallel spins. Relaxing this order promised next to no gain, so its structure is the one to which the parallel start relaxed. The order that is lowest in the list ends 0.1 meV per Eu above this one. The list leaves out further states, from −1.2 up.", "Band gap (BEEF-vdW): 0.15 eV, direct, at the zone-boundary point k = (0, 1, 0). Here k is in the reciprocal axes of the conventional cell."]}, "run_times": {"this_calculation": ["VASP, BEEF-vdW single point, 8 runs (14 atoms, spin-polarised): from 2.1 min (16 k-points, light settings) to 11 min (144 k-points) on 16 vCPUs (AMD EPYC), summing to 48 min.", "VASP, BEEF-vdW single point, 8 runs (28 atoms, spin-polarised): from 6.0 min (32 k-points, light settings) to 23 min (64 k-points) on 32 vCPUs, summing to 81 min.", "The learned potential PET-OMat, finite-difference Hessian to precondition DFT's relaxation (14 atoms): 14 s on 4 vCPUs (Intel Xeon).", "VASP, BEEF-vdW relaxation (14 atoms, 63 k-points, spin-polarised, 3 steps): 10 min on 16 vCPUs (AMD EPYC).", "VASP, BEEF-vdW single point with band energies (14 atoms, 128 k-points, bands at 165 k-points, spin-polarised): 17 min on 16 vCPUs (AMD EPYC).", "Together these used 64 vCPU-hours."]}}